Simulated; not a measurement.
{"formula": "Pd8Sb2As", "space_group": "C2/m", "property": "electric field gradients and quadrupole couplings", "method": {"name": "r²SCAN", "program": "dft", "known_error": "In our tests on 74 crystals, 83 quadrupole couplings of various elements lay typically 10% from the measured ones, and within 25% four times in five, though small ones can be far off."}, "notes": ["The gradients are for atoms at rest. Vzz is the tensor's principal value of largest size. A coupling is the size of eQVzz/h, for the isotope's tabulated quadrupole moment Q (Stone, IAEA, INDC(NDS)-0833, 2021). A site's number counts its element's sites in the structure's order.", "Spin–orbit coupling is left out, which can move the gradients at and beside Sb. In our tests it moved some heavy elements' by next to nothing, and Bi's in Bi₂Se₃ by over half."], "caution": "Some of these results are doubtful; see the notes after them.", "structure": {"cell": {"a": 14.514, "b": 4.32, "c": 6.224, "beta": 111.7}, "sites": [["Pd", "4i", 0.0928, 0, 0.4264], ["Pd", "4i", 0.1608, 0, 0.9383], ["Pd", "4i", 0.3075, 0, 0.7303], ["Pd", "4i", 0.4777, 0, 0.2025], ["Sb", "4i", 0.323, 0, 0.3231], ["As", "2a", 0, 0, 0]], "relaxed_in": "r²SCAN", "starting_structure": "a calculated one from the Alexandria database"}, "values": {"sites": {"Pd1": {"Vzz_1e21_V_per_m2": null}, "Pd2": {"Vzz_1e21_V_per_m2": null}, "Pd3": {"Vzz_1e21_V_per_m2": null}, "Pd4": {"Vzz_1e21_V_per_m2": null}, "Sb": {"Vzz_1e21_V_per_m2": 3.52, "asymmetry": 0.14, "isotope": "121Sb", "quadrupole_coupling_size_MHz": 46.3, "highest_NQR_line_MHz": 13.8}, "As": {"Vzz_1e21_V_per_m2": -5.21, "asymmetry": 0.53, "Vzz_axis": "at 46° to its shortest bond (to Pd)", "isotope": "75As", "quadrupole_coupling_size_MHz": 39.2, "highest_NQR_line_MHz": 20.5}}}, "ground_state": {"method": "r²SCAN", "program": "dft", "energy_above_hull_meV_per_atom": 26, "magnetic_order": "none"}, "notes_on_the_results": {"notes": ["In 10²¹ V/m², Vzz comes out as +4.21 (asymmetry 0.66) at Pd1, −0.94 (asymmetry 0.19) at Pd2, −2.2 (asymmetry 0.17) at Pd3 and +4.29 (asymmetry 0.44) at Pd4. That isn't given as a value, since it's what is left of large parts that cancel, on which our codes have disagreed.", "By Löwdin's projections, As's p orbital along the axis of Vzz holds 1.21 electrons, and the two across it 1.16 each on average. These counts move charge from anions to cations, so they compare only between sites with like neighbours, and to about 0.03 electron. In our tests an imbalance of under 0.2 electron followed the gradient poorly.", "At Sb, a coarser mesh of k-points may change the gradient by up to a quarter, or by 0.04 × 10²¹ V/m² where it is small."]}, "run_times": {"this_property": ["r²SCAN single point with electric field gradients, 2 runs (11 atoms): 10 s (512 k-points) and 27 s (1,080 k-points) on 16 vCPUs (AMD EPYC).", "r²SCAN single point (11 atoms, 512 k-points): 26 s on 16 vCPUs (AMD EPYC).", "Together these used 17 vCPU-minutes."]}}